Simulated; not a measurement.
{"material": "amorphous SiO₂/largely crystalline HfO₂ with an oxide layer of 50% Be and 50% Zr", "family": "dipole layers between amorphous silica and largely crystalline hafnia", "design": {"dopant": "Zr", "codopant": "Be", "share": 50}, "added_cations_1e14_per_cm2": {"Be": 3.63, "Zr": 3.63}, "method": "Learned potentials made this structure. NEP89 quenched the two films, and PET-MAD relaxed them, and then, with every mass set to 25 u, melted the middle of the stack at 5000 K, held it at 3200 K for 4.5 ps, cooled it to 1400 K in 9 ps and then to 100 K, and relaxed it. r²SCAN at 500 eV (PAW, Γ point, dipole correction) then relaxed it for up to 12 steps, towards 0.12 eV/Å. Atoms tagged 0 stayed where the potentials put them, and those tagged 2 moved as one body. The undoped stacks' and crystalline oxides' values were calculated beforehand in the DFT code, with the same PAW files. A threshold shift is the vacuum step of a blank, which is the same stack with a layer of HfO₂, less this stack's.", "check_against_measurements": "This method missed its check: for six elements, differences between mean shifts were 0.32 V off, where 0.25 was allowed and predicting no change gives 0.44. That supports a large change's direction, and not its size. The other quantities are unchecked. No measured shift was compared for Be. No measured shift was compared for Zr.", "limits": "There is no silicon channel, gate metal or fixed charge, and the layer was put at the interface by hand. The potentials have no explicit long-range electrostatics. PET-MAD's energies favour large dipoles more than r²SCAN's do, so it probably exaggerates differences between layers. The slab's free faces can set its gap. The melt's height is fixed by an assumed volume for each oxide, which the added thickness mostly repeats.", "note": "This is one small glass. Its step scatters from glass to glass by 0.6 to 1.2 V, depending on the layer, so only the mean of many is a prediction. A state's shares are as the DFT code divides it among the atoms, and another division would give other shares.", "zero_of_the_shifts": "The blank only adds HfO₂ to HfO₂, which should shift nothing, yet its vacuum step lies 0.26 ± 0.05 V from that of the stack with no layer, for an unknown cause. So the zero of these shifts is unsure by about that much, and those from the blank were mostly more negative than the measured ones.", "threshold_shift_of_all_cells_V": {"mean": 0.034, "standard_error": 0.067, "cells": 128, "mean_from_the_stack_with_no_layer": 0.299}, "r2SCAN": {"vacuum_step_hafnia_less_silica_eV": -1.349, "slab_gap_eV": 4.308, "highest_filled_state_shares": {"O": 0.94, "Si": 0.02, "Hf": 0.02, "Zr": 0.0, "Be": 0.02}, "lowest_empty_state_shares": {"O": 0.43, "Si": 0.01, "Hf": 0.41, "Zr": 0.14, "Be": 0.01}, "threshold_shift_V": -0.27, "largest_force_left_eV_per_angstrom": 0.096, "dopants": {"Be": {"effective_coordination_number": 3.36, "oxygen_bond_angstrom": 1.597, "share_of_its_oxygens_on_Si": 0.64, "share_of_its_oxygens_on_Hf": 0.43}, "Zr": {"effective_coordination_number": 5.04, "oxygen_bond_angstrom": 2.067, "share_of_its_oxygens_on_Si": 0.55, "share_of_its_oxygens_on_Hf": 0.45}}, "Si_O_Si_bridges": 39, "oxygens_on_one_Si": 18, "O_O_bonds": 0}, "structure_from_the_learned_potentials": {"cell_angstrom": [10.5, 10.5, 28.0], "elements": "O O O O O O Si Si O Si Si O Si Si O O O Si O O O O O Si O Si O O O O O O Si O O Si Si Si O Si O O O O Si O O O Si O O Si Si Si O Si O O O Si O Si O O O Si O O O Si O O O Hf O Hf O O Hf O O O O O Hf Hf O O O O O O Hf O Hf O O O O Hf O O O O O O Hf Hf Hf Hf O O Hf O O O Hf Hf O O O Hf O O O Hf Hf Hf O Hf O O O Hf Hf O O Hf O O O O O Hf Zr Be O Be Zr O Zr O O Zr Be O O O O O O O O Be", "tags": "01001011010111000000111110000110010111011001010100001110001000111111111121122112221212221211211211112221111212112222212221212222212112111211211111111111111111111111", "positions_angstrom": [[6.141, 8.973, 7.304], [9.198, 2.922, 13.08], [9.391, 1.949, 9.063], [10.166, 5.298, 6.257], [0.755, 7.734, 9.904], [6.963, 2.756, 8.416], [8.362, 3.207, 9.164], [1.721, 0.523, 15.545], [1.742, 6.793, 5.485], [4.132, 8.756, 10.532], [8.683, 5.002, 6.864], [8.832, 0.256, 11.16], [8.999, 4.129, 12.043], [2.848, 6.448, 15.446], [5.403, 3.307, 6.458], [3.148, 7.397, 7.662], [1.824, 9.548, 7.987], [3.17, 6.574, 6.258], [3.683, 3.306, 8.436], [4.172, 9.455, 9.053], [7.248, 9.745, 12.882], [6.678, 2.023, 12.173], [8.552, 7.872, 11.577], [3.626, 3.451, 10.079], [4.533, 7.242, 10.178], [0.199, 6.823, 6.008], [8.494, 9.266, 6.58], [4.538, 7.1, 5.529], [6.724, 8.22, 5.008], [3.211, 7.985, 15.482], [10.476, 4.758, 11.806], [7.877, 6.436, 6.642], [0.592, 8.653, 8.574], [4.226, 2.272, 11.032], [10.077, 9.801, 9.057], [9.028, 0.399, 9.562], [1.488, 7.724, 11.348], [5.897, 8.921, 13.069], [7.638, 0.006, 8.818], [7.474, 6.753, 11.779], [5.548, 10.376, 17.17], [3.407, 5.007, 6.509], [8.854, 4.558, 8.437], [2.072, 3.789, 10.438], [5.357, 8.448, 5.947], [7.979, 5.355, 12.607], [4.016, 9.436, 6.289], [0.146, 6.073, 17.31], [8.147, 7.855, 5.798], [7.968, 3.675, 6.178], [6.979, 1.038, 6.47], [7.304, 10.127, 7.291], [5.128, 2.388, 12.413], [5.318, 5.893, 9.865], [8.666, 7.841, 17.308], [4.506, 4.257, 7.425], [0.11, 7.644, 7.41], [5.345, 5.358, 8.338], [5.041, 9.326, 11.74], [3.329, 9.028, 7.737], [9.567, 7.525, 5.03], [6.842, 2.643, 6.806], [8.266, 3.63, 10.706], [0.671, 8.057, 12.704], [2.658, 8.819, 11.181], [0.287, 9.044, 13.943], [4.514, 4.712, 10.593], [10.314, 8.266, 15.322], [6.816, 6.145, 10.429], [1.601, 4.722, 11.678], [2.1, 6.238, 11.53], [4.621, 1.367, 13.551], [10.326, 3.368, 22.99], [5.154, 0.915, 15.39], [10.26, 7.621, 19.331], [10.324, 10.058, 21.465], [5.075, 8.94, 21.177], [6.766, 5.013, 19.309], [5.225, 6.323, 18.791], [5.074, 6.218, 20.978], [5.075, 3.688, 21.168], [6.823, 3.369, 22.987], [1.443, 3.507, 17.016], [8.574, 8.944, 21.172], [5.03, 1.082, 18.769], [6.825, 4.807, 21.458], [10.327, 6.174, 22.93], [10.322, 0.925, 22.941], [8.363, 5.098, 17.374], [1.574, 8.938, 21.173], [10.279, 4.941, 19.372], [3.355, 5.321, 19.301], [1.574, 7.466, 22.562], [5.215, 4.956, 17.342], [3.48, 3.84, 17.243], [8.576, 3.693, 21.176], [10.385, 2.277, 18.905], [3.255, 2.378, 18.709], [8.563, 2.434, 17.108], [6.933, 8.949, 17.737], [5.082, 0.967, 20.981], [8.575, 6.221, 20.975], [3.322, 8.614, 22.992], [5.352, 9.227, 14.607], [5.149, 2.376, 16.985], [2.278, 4.077, 13.017], [6.815, 3.722, 17.477], [1.575, 2.219, 22.566], [8.684, 6.443, 18.919], [5.074, 7.468, 22.564], [4.153, 5.769, 14.568], [3.26, 0.739, 15.907], [10.327, 4.805, 21.458], [3.325, 6.172, 22.934], [1.579, 6.216, 20.976], [10.323, 8.616, 22.989], [3.325, 10.053, 21.464], [0.006, 8.902, 17.71], [6.824, 6.175, 22.933], [6.825, 8.617, 22.99], [8.576, 0.973, 20.981], [1.658, 1.096, 18.877], [1.577, 3.686, 21.172], [1.435, 5.918, 14.828], [3.326, 3.366, 22.989], [3.326, 4.804, 21.459], [8.574, 7.471, 22.56], [5.076, 2.221, 22.563], [3.327, 0.924, 22.933], [8.611, 1.179, 18.899], [1.571, 0.966, 20.983], [6.891, 7.54, 19.177], [3.329, 10.431, 19.323], [6.825, 10.059, 21.465], [10.092, 3.88, 17.585], [10.326, 10.268, 19.28], [7.634, 6.543, 15.061], [8.575, 2.22, 22.567], [8.506, 10.434, 17.231], [1.058, 0.181, 17.049], [6.829, 0.926, 22.941], [9.906, 4.341, 15.458], [6.869, 10.244, 19.337], [1.53, 6.417, 18.77], [6.249, 5.343, 14.325], [8.635, 9.333, 12.092], [1.81, 8.189, 18.049], [4.615, 8.343, 15.831], [8.179, 1.162, 13.095], [9.594, 9.97, 13.37], [9.514, 6.364, 15.66], [3.248, 3.566, 15.257], [6.25, 7.278, 12.816], [1.208, 3.718, 14.81], [8.222, 1.142, 16.25], [1.563, 9.891, 14.419], [0.882, 1.768, 14.959], [5.048, 3.89, 13.106], [5.36, 7.754, 17.139], [7.335, 1.1, 15.011], [2.839, 5.852, 16.993], [6.734, 3.905, 15.434], [6.81, 2.254, 18.964], [3.714, 4.306, 13.889]]}, "structure_after_r2SCAN": {"cell_angstrom": [10.5, 10.5, 28.0], "elements": "O O O O O O Si Si O Si Si O Si Si O O O Si O O O O O Si O Si O O O O O O Si O O Si Si Si O Si O O O O Si O O O Si O O Si Si Si O Si O O O Si O Si O O O Si O O O Si O O O Hf O Hf O O Hf O O O O O Hf Hf O O O O O O Hf O Hf O O O O Hf O O O O O O Hf Hf Hf Hf O O Hf O O O Hf Hf O O O Hf O O O Hf Hf Hf O Hf O O O Hf Hf O O Hf O O O O O Hf Zr Be O Be Zr O Zr O O Zr Be O O O O O O O O Be", "tags": "01001011010111000000111110000110010111011001010100001110001000111111111121122112221212221211211211112221111212112222212221212222212112111211211111111111111111111111", "positions_angstrom": [[6.141, 8.973, 7.304], [9.169, 2.84, 13.03], [9.391, 1.949, 9.063], [10.166, 5.298, 6.257], [0.743, 7.701, 9.872], [6.963, 2.756, 8.416], [8.358, 3.203, 9.153], [1.677, 0.399, 15.432], [1.742, 6.793, 5.485], [4.109, 8.722, 10.512], [8.683, 5.002, 6.864], [8.824, 0.208, 11.144], [8.974, 4.067, 12.02], [2.78, 6.312, 15.307], [5.403, 3.307, 6.458], [3.148, 7.397, 7.662], [1.824, 9.548, 7.987], [3.17, 6.574, 6.258], [3.683, 3.306, 8.436], [4.172, 9.455, 9.053], [7.228, 9.646, 12.836], [6.651, 1.9, 12.081], [8.548, 7.789, 11.556], [3.59, 3.41, 10.058], [4.521, 7.214, 10.159], [0.199, 6.823, 6.008], [8.494, 9.266, 6.58], [4.538, 7.1, 5.529], [6.724, 8.22, 5.008], [3.138, 7.85, 15.339], [10.446, 4.694, 11.77], [7.877, 6.436, 6.642], [0.592, 8.653, 8.574], [4.195, 2.198, 10.954], [10.077, 9.801, 9.057], [9.028, 0.396, 9.554], [1.483, 7.645, 11.305], [5.869, 8.838, 13.012], [7.638, 0.006, 8.818], [7.457, 6.682, 11.76], [5.499, 10.225, 17.039], [3.407, 5.007, 6.509], [8.854, 4.558, 8.437], [2.02, 3.712, 10.368], [5.357, 8.448, 5.947], [7.976, 5.295, 12.597], [4.016, 9.436, 6.289], [0.09, 5.912, 17.169], [8.147, 7.855, 5.798], [7.968, 3.675, 6.178], [6.979, 1.038, 6.47], [7.304, 10.127, 7.291], [5.102, 2.268, 12.328], [5.286, 5.853, 9.871], [8.62, 7.667, 17.174], [4.506, 4.257, 7.425], [0.11, 7.644, 7.41], [5.345, 5.358, 8.338], [5.021, 9.293, 11.706], [3.329, 9.028, 7.737], [9.567, 7.525, 5.03], [6.842, 2.643, 6.806], [8.216, 3.6, 10.692], [0.63, 7.933, 12.642], [2.638, 8.76, 11.167], [0.259, 8.921, 13.874], [4.453, 4.683, 10.586], [10.292, 8.126, 15.241], [6.79, 6.063, 10.426], [1.566, 4.647, 11.607], [2.083, 6.155, 11.452], [4.575, 1.232, 13.44], [10.273, 3.182, 22.839], [5.103, 0.803, 15.283], [10.216, 7.443, 19.183], [10.271, 9.872, 21.313], [5.022, 8.754, 21.026], [6.69, 4.826, 19.159], [5.163, 6.151, 18.635], [5.021, 6.032, 20.827], [5.022, 3.502, 21.017], [6.769, 3.183, 22.836], [1.397, 3.368, 16.882], [8.521, 8.757, 21.02], [4.973, 0.91, 18.633], [6.771, 4.621, 21.307], [10.274, 5.988, 22.778], [10.269, 0.739, 22.79], [8.317, 4.924, 17.248], [1.52, 8.752, 21.022], [10.227, 4.765, 19.223], [3.312, 5.128, 19.142], [1.52, 7.28, 22.41], [5.173, 4.814, 17.162], [3.427, 3.686, 17.113], [8.522, 3.507, 21.024], [10.34, 2.098, 18.766], [3.198, 2.203, 18.569], [8.515, 2.263, 16.979], [6.877, 8.771, 17.588], [5.029, 0.781, 20.829], [8.521, 6.035, 20.824], [3.268, 8.428, 22.841], [5.298, 9.121, 14.538], [5.098, 2.237, 16.871], [2.255, 3.96, 12.913], [6.765, 3.551, 17.35], [1.521, 2.033, 22.415], [8.635, 6.276, 18.776], [5.021, 7.281, 22.413], [4.083, 5.635, 14.44], [3.205, 0.633, 15.83], [10.274, 4.619, 21.307], [3.272, 5.986, 22.782], [1.526, 6.03, 20.824], [10.27, 8.43, 22.837], [3.271, 9.866, 21.312], [-0.043, 8.734, 17.568], [6.771, 5.989, 22.781], [6.772, 8.43, 22.839], [8.522, 0.787, 20.829], [1.615, 0.928, 18.739], [1.523, 3.5, 21.02], [1.367, 5.781, 14.693], [3.273, 3.18, 22.838], [3.272, 4.618, 21.308], [8.52, 7.285, 22.409], [5.023, 2.035, 22.411], [3.274, 0.738, 22.782], [8.567, 0.994, 18.76], [1.517, 0.78, 20.832], [6.831, 7.356, 19.016], [3.282, 10.252, 19.175], [6.772, 9.873, 21.314], [10.043, 3.701, 17.449], [10.265, 10.091, 19.139], [7.551, 6.415, 15.007], [8.522, 2.034, 22.416], [8.447, 10.259, 17.085], [0.992, 0.03, 16.911], [6.776, 0.74, 22.79], [9.856, 4.193, 15.331], [6.823, 10.049, 19.192], [1.477, 6.254, 18.616], [6.181, 5.208, 14.263], [8.614, 9.249, 12.069], [1.764, 8.03, 17.904], [4.525, 8.234, 15.727], [8.146, 1.076, 13.034], [9.568, 9.86, 13.332], [9.452, 6.205, 15.536], [3.211, 3.414, 15.129], [6.216, 7.203, 12.767], [1.16, 3.579, 14.68], [8.171, 0.974, 16.137], [1.55, 9.762, 14.311], [0.828, 1.633, 14.832], [5.022, 3.763, 13.022], [5.271, 7.611, 17.009], [7.267, 0.97, 14.92], [2.78, 5.702, 16.847], [6.704, 3.739, 15.303], [6.765, 2.069, 18.828], [3.673, 4.172, 13.781]]}, "run_times": ["melt and quench of 2 cells with the learned potential PET-MAD, 64 runs (164 atoms): 2,131 to 5,766 s each on 4 vCPUs (AMD EPYC, Intel Xeon).", "r²SCAN relaxation, 128 runs (164 atoms): 101 to 643 s each on 16 vCPUs (AMD EPYC, Intel Xeon).", "HSE06 single point, 4 runs (164 atoms): 531 to 794 s each on 16 vCPUs (AMD EPYC, Intel Xeon)."]}